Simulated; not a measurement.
{"formula": "In2TiO5", "space_group": "Pnma", "property": "vacancy", "of": {"defect": "Ti vacancy", "charge": 0}, "method": {"name": "r²SCAN supercell, relaxed in a fixed cell", "program": "dft", "known_error": "In 25 pure metals the vacancy's energy was 0.3 eV from the measured one on average and up to 1.1 eV off, and five vacancies other than O's in compounds with a gap were 0.2 to 1.1 eV too low; no alloy or metallic compound was checked, and of magnetic compounds only two oxides, whose O vacancies were 0.3 and 0.9 eV too high."}, "notes": ["Those differ slightly, which adds to the error of any difference between the runs, and can by itself fail a check.", "It is in a supercell of 128 atoms that repeats every 10.1 Å.", "In the compound the chemical potential of Ti is at most its element's, and wherever it is lower, the vacancy costs less by as much.", "Only the neutral defect was calculated, though in a crystal with a gap a charged one may cost less.", "The remaining notes are on the crystal's structure and ground state.", "The gap in r²SCAN is typically 20 to 30% too narrow, by our tests."], "structure": {"cell": {"a": 7.277, "b": 3.5, "c": 14.955}, "sites": [["In", "4c", 0.0999, 0.25, 0.0835], ["In", "4c", 0.1725, 0.25, 0.7395], ["Ti", "4c", 0.1088, 0.25, 0.4222], ["O", "4c", 0.2411, 0.25, 0.3195], ["O", "4c", 0.3464, 0.25, 0.4957], ["O", "4c", 0.3714, 0.25, 0.1487], ["O", "4c", 0.4264, 0.25, 0.9545], ["O", "4c", 0.4391, 0.25, 0.6756]], "relaxed_in": "r²SCAN", "starting_structure": "a calculated one from the Materials Project"}, "values": {"formation_energy_with_its_atom_put_in_its_element_eV": 13.93, "the_same_with_no_atom_moved_eV": 17.32, "element_as": "ω-Ti (space group P6/mmm, lower in r²SCAN than its usual form)", "change_of_net_moment_muB": 2.0}, "ground_state": {"method": "r²SCAN", "program": "dft", "energy_above_hull_meV_per_atom": 0, "magnetic_order": "none"}, "notes_on_the_results": {"notes": ["Relaxing moves the nearest atoms: 5 O by between 0.73 Å inwards and 0.30 Å outwards. The distances that shorten by 0.4 Å or more, to under 3.6 Å, are 1 O–O from 2.94 to 1.21 Å, 1 O–Ti from 3.94 to 3.35 Å, 1 In–O from 3.71 to 3.20 Å, 1 O–O from 3.50 to 2.92 Å, 1 O–O from 3.50 to 3.08 Å, 1 O–O from 4.17 to 3.48 Å and 1 more, which may include new bonds.", "The crystal's gap in r²SCAN is 2.75 eV, and the vacancy leaves 4.0 electrons in it, about 0.4 eV above the valence band, and 1.0 empty states in it, about 1.6 eV above the valence band, and 1.0 empty states in it, about 2.0 eV above the valence band. Further filled levels lie up to about 0.1 eV above the valence band.", "A learned potential (PET-OMat) gave DFT its first guess. It also pushed the atoms around this vacancy to look for other minima, and the lowest that it reached in that way led DFT to a higher form. Six further starting structures for DFT had a new bond or two between the vacancy's anions. Those gave no clearly lower form. Each guess in which two O had paired was also relaxed with spin on them from its first step. That gave the lowest form. Such a search can miss a still lower form. Also relaxed: the same site from a pushed guess, 0.11 eV higher (its largest move is O's 1.66 Å, its shortest new contact is O–O at 1.40 Å and its highest filled level lies about 1.0 eV above the valence band); the same site from a starting structure with bonded anions, 0.68 eV higher (its largest move is O's 1.32 Å, its shortest new contact is O–O at 1.23 Å and its highest filled level lies about 0.4 eV above the valence band); the same site from a starting structure with bonded anions, 0.78 eV higher (its largest move is O's 1.24 Å, its shortest new contact is O–O at 1.40 Å and its highest filled level lies about 1.2 eV above the valence band); the same site from a starting structure with bonded anions, 1.10 eV higher; the same site from a starting structure with bonded anions, 1.56 eV higher; the same site from a starting structure with bonded anions, 1.82 eV higher; the same site from a starting structure with bonded anions, 2.41 eV higher; the same site from the undistorted crystal, 2.60 eV higher. Part of that comparison is only on the relaxation's coarser k-points."]}, "run_times": {"this_property": ["The learned potential PET-OMat, relaxations of a supercell with a vacancy (127 atoms, 1 defect position): 2.0 min on 16 vCPUs (AMD EPYC).", "r²SCAN relaxation in a fixed cell, 14 runs (4 k-points): from 63 s (127 atoms, 9 steps) to 6.9 min (127 atoms, spin-polarised, 9 steps) on 16 vCPUs, summing to 35 min.", "r²SCAN single point, 19 runs (127 atoms): from 39 s (4 k-points) to 3.9 min (16 k-points, spin-polarised) on 16 vCPUs, summing to 24 min.", "r²SCAN single point, 8 runs: from 19 s (32 atoms, 64 k-points) to 10 min (127 atoms, 4 k-points, spin-polarised) on 4 vCPUs, summing to 41 min.", "r²SCAN single point, 3 runs (127 atoms, 4 k-points, spin-polarised): 2.9 to 3.9 min each on 16 vCPUs (AMD EPYC), summing to 10 min.", "Together these used 22 vCPU-hours.", "Its runs, timed or not, include those on the perfect crystal, but not any shared ones behind its element's energy."]}}